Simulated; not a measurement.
{"material": "HfO2 with Mg on 3.12% of the cation sites and compensating vacancies on 1.56% of the O sites, as a (111) film at +1% biaxial strain", "wanted": "its permittivity, stiffness and piezoelectric constants", "series": ["Fluorite oxides with 1 Mg on cation sites and 1 anion vacancy, in a cell of 32 formula units, as a (111) film at +1% strain: the host changes", "HfO2 with 1 X on cation sites and 1 anion vacancy, in a cell of 32 formula units, as a (111) film at +1% strain: the element X changes", "HfO2 with 1 Mg on cation sites and 1 anion vacancy, in a cell of 32 formula units, as a (111) film: the strain changes"], "method": "Plane-wave PAW DFT in our DFT code, at 0 K, in a neutral periodic cell of 32 formula units, Hf31MgO63, with a smooth cutoff centred at 570 eV (510 in HSE06). Structures were searched with the learned potential PET-MAD, and relaxed on the forces of r²SCAN+rVV10. The cations are in one fixed quasi-random arrangement. Vacancies and guest anions are on the lowest sites that a search of each stress-free phase found. The search for the tetragonal phase leans against forms in which Hf and Zr lose their eighth bond, so such a form can lie lower. The film is a bulk cell with no surfaces, whose plane is held at this strain from the same composition's stress-free polar phase (positive is tensile). It can stretch and shear out of that plane. The other phases are clamped to that plane, each in the lowest of the orientations that fit it best. One that wasn't found may last in an orientation that fits less well. Values in r²SCAN, PBEsol and LDA are each relaxed again in that functional, on its own lattice. Gaps are between the last filled and the first empty level on four k-points that include Γ, after a search for lower electronic states, and HSE06's are on the r²SCAN+rVV10 structures. Optical permittivities and Born charges are by perturbation theory, on k-points that our DFT code refines. The ions' harmonic response, the stiffness and the Berry phases are by finite differences on the k-point (¼, ¼, ¼).", "definitions": "Permittivities are relative and at fixed strain, stiffnesses are at fixed field, and piezoelectric constants are the proper ones. All are those of one domain, with no part from moving walls, hopping defects or a change of phase. Axes 1, 2 and 3 are x, y and z, which lie along or near each cell's a, b and c. In the polar phase a is the long axis, and c points along the polarisation as counted from the fluorite structure. The tetragonal phase has a cell like the fluorite's, and its fourfold axis is that of its largest shift, which is usually a. d33f is along the normal of the film, with the plane across it clamped. A mean is a third of the trace. Stiffnesses are the slopes of the stress in the strained state, and C13 is that of σ3. The effective polar frequency is that at which one vibration with all the Born charges' strength would give the ions' part of the permittivity. The shifts are means along axis 3, for a field or a strain along it, and linearity is tested only there. Coordinations are Hoppe's effective ones.", "known_errors": ["Mean errors of r²SCAN+rVV10 against measurements at room temperature, with marks that were set beforehand: monoclinic and polar fluorites' static permittivity, 17% on 4 values (mark 25%); bulk yttria-stabilised zirconia's static permittivity, 21% on 4 values (mark 20%) and 44% on 1 change with doping, which misses; doped tetragonal and cubic films' static permittivity, 41% on 6 values (mark 25%), which misses; yttria-stabilised zirconia's optical permittivity, 9% on 1 value (mark 10%).", "For HfO2 and its alloys alone, the sizes were off by these amounts: static permittivity −31 to +145% (8 values).", "For ZrO2 and its alloys alone, the sizes were off by these amounts: static permittivity −11 to +27% (6 values); optical permittivity +9% (1 value).", "Laboratories differ by up to about half on these permittivities. Stiffnesses, piezoelectric constants, strained films and uncompensated vacancies weren't checked against measurements.", "Against denser k-meshes, in one or two doped cells, the semilocal permittivities, stiffnesses and e33 moved by 0.2% at most, and the shears' e by under 2%, but the one k-point splits tetragonal HfO2's two equal principal values by up to 6%.", "In 16 polar cells VASP, along our DFT code's patterns of shifts, differed on average by 2.9% in the ions' part of ε33, 3.7% in e33 and 0.6% in C33.", "In 3 doped hafnias, the standard deviation between two or three quasi-random arrangements was 0 to 2% in the monoclinic phase's mean static permittivity, 1 to 5% in the polar one's, 18 to 39% in the tetragonal one's and 7 to 43% in e33.", "In 5 doped zirconias, the standard deviation between two or three quasi-random arrangements was 0 to 1% in the monoclinic phase's mean static permittivity, 1 to 10% in the polar one's, 2 to 7% in the tetragonal one's and 3 to 32% in e33."], "doubts": ["Some of these results are doubtful; see the notes after them."], "phases": {"polar orthorhombic (Pca2₁)": {"mean_static_permittivity": {"r²SCAN+rVV10": 21.7, "r²SCAN": 22.5, "PBEsol": 23.1, "LDA": 21.8}, "static_permittivity_normal_to_the_film": {"r²SCAN+rVV10": 21.1, "r²SCAN": 21.8, "PBEsol": 22.5, "LDA": 21.4}, "static_permittivity_11_22_33": {"r²SCAN+rVV10": [19.0, 23.3, 22.7], "r²SCAN": [19.5, 24.4, 23.6], "PBEsol": [20.3, 25.3, 23.8], "LDA": [19.3, 23.9, 22.2]}, "mean_optical_permittivity": {"r²SCAN+rVV10": 4.66, "r²SCAN": 4.63, "PBEsol": 5.05, "LDA": 5.07}, "e33_C_per_m2": {"r²SCAN+rVV10": -1.21, "r²SCAN": -1.18, "PBEsol": -1.16, "LDA": -1.23}, "e31_C_per_m2": {"r²SCAN+rVV10": -1.77, "r²SCAN": -2.19, "PBEsol": -1.74, "LDA": -1.33}, "e32_C_per_m2": {"r²SCAN+rVV10": -1.44, "r²SCAN": -1.52, "PBEsol": -1.41, "LDA": -1.33}, "e15_C_per_m2": {"r²SCAN+rVV10": -0.29, "r²SCAN": -0.38, "PBEsol": -0.29, "LDA": -0.2}, "e24_C_per_m2": {"r²SCAN+rVV10": 0.6, "r²SCAN": 0.56, "PBEsol": 0.64, "LDA": 0.7}, "d33f_pm_per_V": {"r²SCAN+rVV10": -1.0, "r²SCAN": -1.44, "PBEsol": -0.96, "LDA": -0.5}, "C11_C22_C33_GPa": {"r²SCAN+rVV10": [353, 394, 396], "r²SCAN": [321, 390, 394], "PBEsol": [337, 375, 378], "LDA": [378, 396, 395]}, "C23_C13_C12_GPa": {"r²SCAN+rVV10": [124, 100, 130], "r²SCAN": [121, 87, 115], "PBEsol": [121, 99, 126], "LDA": [131, 117, 146]}, "C44_C55_C66_GPa": {"r²SCAN+rVV10": [88, 81, 122], "r²SCAN": [86, 74, 116], "PBEsol": [81, 75, 114], "LDA": [86, 84, 124]}, "gap_eV": {"r²SCAN+rVV10": 4.19, "r²SCAN": 4.28, "PBEsol": 3.76, "LDA": 3.72, "HSE06": 5.36}, "lattice_constants_A": {"r²SCAN+rVV10": [5.249, 5.04, 5.068], "r²SCAN": [5.267, 5.052, 5.083], "PBEsol": [5.247, 5.041, 5.066], "LDA": [5.198, 5.0, 5.021]}, "what_explains_them_in_r²SCAN+rVV10": {"angles_deg": [90.7, 90.7, 90.6], "volume_per_cation_site_A3": 33.51, "density_g_per_cm3": 10.166, "by_element": {"Mg": {"coordination": 5.5, "bond_A": 2.115, "bader_charge_e": 1.77, "mean_born_charge_e": 2.26, "shift_against_O_pm_per_MV_per_cm": 1.06, "shift_against_O_pm_per_percent_of_strain": -2.0}, "Hf": {"coordination": 6.7, "bond_A": 2.134, "bader_charge_e": 2.73, "mean_born_charge_e": 5.16, "shift_against_O_pm_per_MV_per_cm": 0.75, "shift_against_O_pm_per_percent_of_strain": -0.91}, "O": {"coordination": 3.4, "bond_A": 2.133, "bader_charge_e": -1.37, "mean_born_charge_e": -2.58}}, "mean_stress_in_the_plane_GPa": 4.0, "anions'_mean_polar_shift_A": 0.265, "vacancies'_and_guest_anions'_sites": [{"what": "anion vacancy", "bonded_sites": ["Hf", "Hf", "Mg"], "nearest_dopant_A": 2.0}], "effective_polar_frequency_per_cm": 298, "ions'_part_of_the_permittivity_33": {"linear": 18.1, "between fields of ±1 MV/cm": 18.1}, "with_the_ions_clamped": {"e33_C_per_m2": 0.58, "C33_GPa": 438}, "ions'_part_of_e33_C_per_m2": {"linear": -1.79, "between strains of ±0.5%": -1.79}}}, "tetragonal (P4₂/nmc)": {"orientation": "It has its fourfold axis at about 55° to the film's normal.", "mean_static_permittivity": {"r²SCAN+rVV10": 37.9, "r²SCAN": 30.3, "PBEsol": 35.1, "LDA": 37.5}, "static_permittivity_normal_to_the_film": {"r²SCAN+rVV10": 41.3, "r²SCAN": 33.7, "PBEsol": 36.2, "LDA": 33.3}, "static_permittivity's_principal_values": {"r²SCAN+rVV10": [19.4, 34.8, 59.7], "r²SCAN": [19.2, 30.6, 41.0], "PBEsol": [20.7, 35.7, 48.9], "LDA": [22.1, 39.4, 51.2]}, "mean_optical_permittivity": {"r²SCAN+rVV10": 4.66, "r²SCAN": 4.62, "PBEsol": 5.05, "LDA": 5.09}, "gap_eV": {"r²SCAN+rVV10": 4.77, "r²SCAN": 4.79, "PBEsol": 4.22, "LDA": 4.19, "HSE06": 5.95}, "lattice_constants_A": {"r²SCAN+rVV10": [5.082, 5.055, 5.178], "r²SCAN": [5.09, 5.078, 5.213], "PBEsol": [5.081, 5.055, 5.175], "LDA": [5.044, 5.008, 5.114]}, "share_of_Hf_and_Zr_with_eight_bonds_of_those_that_vacancies_allow": {"r²SCAN+rVV10": 0.37, "r²SCAN": 0.11, "PBEsol": 0.29, "LDA": 0.52}, "what_explains_them_in_r²SCAN+rVV10": {"angles_deg": [89.3, 91.4, 92.3], "volume_per_cation_site_A3": 33.22, "density_g_per_cm3": 10.256, "by_element": {"Mg": {"coordination": 5.5, "bond_A": 2.112, "bader_charge_e": 1.77, "mean_born_charge_e": 2.3, "shift_against_O_pm_per_MV_per_cm": 0.64}, "Hf": {"coordination": 6.5, "bond_A": 2.129, "bader_charge_e": 2.73, "mean_born_charge_e": 5.17, "shift_against_O_pm_per_MV_per_cm": 0.58}, "O": {"coordination": 3.3, "bond_A": 2.13, "bader_charge_e": -1.37, "mean_born_charge_e": -2.58}}, "mean_stress_in_the_plane_GPa": 1.6, "anions'_mean_tetragonal_shift_along_a_b_c_A": [0.02, 0.01, 0.28], "vacancies'_and_guest_anions'_sites": [{"what": "anion vacancy", "bonded_sites": ["Hf", "Hf", "Hf", "Mg"], "nearest_dopant_A": 2.0}], "effective_polar_frequency_per_cm": 213, "ions'_part_of_the_permittivity_33": {"linear": 14.9, "between fields of ±1 MV/cm": 14.9}}}, "monoclinic (P2₁/c)": {"orientation": "It has its long axis (when stress-free) at about 55° to the film's normal, its twofold axis at about 55° to the film's normal and the normal within its obtuse angle.", "mean_static_permittivity": {"r²SCAN+rVV10": 18.0, "r²SCAN": 18.3, "PBEsol": 18.9, "LDA": 18.1}, "static_permittivity_normal_to_the_film": {"r²SCAN+rVV10": 19.7, "r²SCAN": 20.0, "PBEsol": 20.5, "LDA": 19.5}, "static_permittivity's_principal_values": {"r²SCAN+rVV10": [15.7, 18.5, 19.9], "r²SCAN": [15.6, 19.0, 20.3], "PBEsol": [16.2, 19.6, 20.9], "LDA": [15.8, 18.6, 19.9]}, "mean_optical_permittivity": {"r²SCAN+rVV10": 4.67, "r²SCAN": 4.64, "PBEsol": 5.06, "LDA": 5.09}, "gap_eV": {"r²SCAN+rVV10": 4.28, "r²SCAN": 4.39, "PBEsol": 3.83, "LDA": 3.76, "HSE06": 5.46}, "lattice_constants_A": {"r²SCAN+rVV10": [5.064, 5.274, 4.917], "r²SCAN": [5.085, 5.286, 4.93], "PBEsol": [5.063, 5.277, 4.912], "LDA": [5.012, 5.236, 4.871]}, "what_explains_them_in_r²SCAN+rVV10": {"angles_deg": [89.7, 94.7, 90.0], "volume_per_cation_site_A3": 32.72, "density_g_per_cm3": 10.411, "by_element": {"Mg": {"coordination": 5.7, "bond_A": 2.098, "bader_charge_e": 1.76, "mean_born_charge_e": 2.28, "shift_against_O_pm_per_MV_per_cm": 0.5}, "Hf": {"coordination": 6.6, "bond_A": 2.116, "bader_charge_e": 2.71, "mean_born_charge_e": 5.13, "shift_against_O_pm_per_MV_per_cm": 0.49}, "O": {"coordination": 3.4, "bond_A": 2.113, "bader_charge_e": -1.36, "mean_born_charge_e": -2.56}}, "mean_stress_in_the_plane_GPa": -5.4, "vacancies'_and_guest_anions'_sites": [{"what": "anion vacancy", "bonded_sites": ["Hf", "Hf", "Mg"], "nearest_dopant_A": 2.0}], "effective_polar_frequency_per_cm": 341, "ions'_part_of_the_permittivity_33": {"linear": 13.9, "between fields of ±1 MV/cm": 13.9}}}}, "changes": {"from": "HfO2 with Mg on 3.12% of the cation sites and compensating vacancies on 1.56% of the O sites, as a (111) film at 0% biaxial strain", "the polar phase's static permittivity normal to the film": {"r²SCAN+rVV10": 0.1, "r²SCAN": 0.1, "PBEsol": 0.1, "LDA": 0.2, "methods_agree_on_the_sign": "too close to tell"}, "the polar phase's e33, in C/m²": {"r²SCAN+rVV10": 0.06, "r²SCAN": -0.01, "PBEsol": 0.06, "LDA": 0.11, "methods_agree_on_the_sign": "too close to tell"}, "the polar phase's d33 with its plane clamped, in pm/V": {"r²SCAN+rVV10": 0.56, "r²SCAN": 0.45, "PBEsol": 0.59, "LDA": 0.68, "methods_agree_on_the_sign": "yes"}, "the tetragonal phase's static permittivity normal to the film, with its fourfold axis at about 55° to the film's normal": {"r²SCAN+rVV10": 10.2, "r²SCAN": 0.1, "PBEsol": 2.5, "LDA": 2.2, "methods_agree_on_the_sign": "too close to tell", "note": "In at least one method the other case's tetragonal cell is far from its pure phase."}}, "r²SCAN+rVV10_structure_of_the_polar_phase": {"cell_A": [[10.498, -0.051, -0.075], [-0.052, 10.08, -0.075], [-0.052, -0.051, 10.135]], "fractional_positions": {"Mg": "0.9706 0.9718 0.9864", "Hf": "0.9831 0.9908 0.5031; 0.0145 0.7609 0.7530; 0.0147 0.7609 0.2485; 0.9835 0.4885 0.9976; 0.9822 0.4954 0.5045; 0.0148 0.2564 0.7491; 0.0088 0.2665 0.2658; 0.7691 0.9919 0.7516; 0.7726 0.9924 0.2460; 0.7352 0.7593 0.0015; 0.7335 0.7604 0.5003; 0.7658 0.4915 0.7517; 0.7663 0.4951 0.2491; 0.7379 0.2532 0.0019; 0.7328 0.2567 0.5007; 0.4831 0.9888 0.0013; 0.4824 0.9899 0.5011; 0.5166 0.7589 0.7492; 0.5157 0.7605 0.2512; 0.4893 0.4943 0.9985; 0.4831 0.4910 0.4984; 0.5180 0.2579 0.7483; 0.5178 0.2571 0.2494; 0.2629 0.9891 0.7550; 0.2629 0.9910 0.2525; 0.2309 0.7608 0.0016; 0.2326 0.7588 0.5007; 0.2660 0.4965 0.7475; 0.2662 0.4928 0.2457; 0.2521 0.2632 0.9891; 0.2352 0.2579 0.4998", "O": "0.8615 0.8496 0.8704; 0.8834 0.8557 0.6242; 0.8656 0.8584 0.3756; 0.8781 0.8471 0.1265; 0.9346 0.5880 0.8218; 0.8157 0.5917 0.5722; 0.9326 0.5922 0.3235; 0.8155 0.5863 0.0673; 0.8662 0.3530 0.8762; 0.8833 0.3568 0.6260; 0.8643 0.3578 0.3774; 0.8897 0.3569 0.1281; 0.9329 0.0910 0.8146; 0.8155 0.0901 0.5699; 0.9346 0.0931 0.3262; 0.8353 0.0974 0.0767; 0.6140 0.8945 0.8771; 0.6330 0.8947 0.6259; 0.6151 0.8947 0.3766; 0.6328 0.8973 0.1254; 0.6811 0.6578 0.8202; 0.5661 0.6606 0.5686; 0.6822 0.6603 0.3198; 0.5672 0.6614 0.0730; 0.6176 0.3937 0.8747; 0.6337 0.3943 0.6245; 0.6151 0.3945 0.3748; 0.6384 0.3918 0.1243; 0.6815 0.1576 0.8226; 0.5670 0.1592 0.5710; 0.6842 0.1597 0.3192; 0.5688 0.1571 0.0713; 0.3652 0.8558 0.8765; 0.3821 0.8571 0.6272; 0.3649 0.8555 0.3762; 0.3833 0.8572 0.1262; 0.4341 0.5925 0.8208; 0.3171 0.5915 0.5701; 0.4316 0.5900 0.3184; 0.3147 0.5859 0.0672; 0.3707 0.3600 0.8692; 0.3848 0.3561 0.6223; 0.3627 0.3564 0.3708; 0.3916 0.3581 0.1209; 0.4287 0.0957 0.8275; 0.3156 0.0913 0.5735; 0.4318 0.0919 0.3228; 0.3066 0.0921 0.0726; 0.1164 0.8911 0.8778; 0.1320 0.8957 0.6270; 0.1152 0.8940 0.3784; 0.1341 0.8907 0.1296; 0.1819 0.6593 0.8210; 0.0678 0.6612 0.5731; 0.1838 0.6582 0.3214; 0.0708 0.6496 0.0770; 0.1198 0.3943 0.8765; 0.1348 0.3947 0.6245; 0.1141 0.3993 0.3764; 0.1343 0.3571 0.1233; 0.1790 0.1574 0.8280; 0.0672 0.1623 0.5692; 0.1772 0.1592 0.3179"}}, "notes_on_the_results": {"doubts": ["In every method the tetragonal cell has distorted with the cell's own period, and only 11 to 52% of the Hf and Zr that could have eight bonds keep them. That can halve its permittivity."]}, "run_times": ["one phase's search with PET-MAD, and its r²SCAN+rVV10 relaxations in our DFT code, 3 runs (95 atoms): 520 to 894 s each on 4 vCPUs (AMD EPYC).", "one phase's search with PET-MAD, and its r²SCAN+rVV10 relaxations in our DFT code, 3 runs (95 atoms): 533 to 1,106 s each on 8 vCPUs (AMD EPYC).", "one phase's r²SCAN+rVV10 relaxations in our DFT code as a clamped film, with starts and steps from PET-MAD, 3 runs (95 atoms): 241 to 542 s each on 8 vCPUs (AMD EPYC, Intel Xeon).", "r²SCAN+rVV10 relaxations and responses to fields and strains, for 3 phases, in our DFT code (95 atoms): 6,808 s on 16 vCPUs (Intel Xeon).", "the phases relaxed again in r²SCAN, in our DFT code, with steps from PET-MAD (95 atoms): 253 s on 8 vCPUs (AMD EPYC).", "r²SCAN relaxations and responses to fields and strains, for 3 phases, in our DFT code (95 atoms): 3,295 s on 16 vCPUs (Intel Xeon).", "the phases relaxed again in PBEsol, in our DFT code, with steps from PET-MAD (95 atoms): 281 s on 8 vCPUs (Intel Xeon).", "PBEsol relaxations and responses to fields and strains, for 3 phases, in our DFT code (95 atoms): 1,416 s on 16 vCPUs (AMD EPYC).", "the phases relaxed again in LDA, in our DFT code, with steps from PET-MAD (95 atoms): 213 s on 8 vCPUs (Intel Xeon).", "LDA relaxations and responses to fields and strains, for 3 phases, in our DFT code (95 atoms): 1,970 s on 16 vCPUs (Intel Xeon).", "HSE06 single points in our DFT code, with a search for lower electronic states (95 atoms): 1,737 s on 16 vCPUs (Intel Xeon)."]}